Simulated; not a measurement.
{"formula": "YPt2Sn", "space_group": "P6_3/mmc", "property": "phonon-limited electrical resistivity", "method": {"name": "Harmonic phonons and their coupling to the electrons by linear response in PBEsol, with spin–orbit coupling, and then the Boltzmann equation, whose result our own script scales to the converged plasma energy", "program": "dft", "known_error": "In our tests on 16 heavy metals it gave 0.6 to 1.3 times the measured resistivities, and typically 0.85 times."}, "notes": ["The mesh of phonons stands for a supercell 14 Å wide. The electrons' smearing of 0.4 eV, with which the phonons were calculated, can hide a weak charge-density wave. For the sums over the Fermi surface, the phonons and their coupling were interpolated onto a much denser mesh.", "The resistivity that is given without an axis is the inverse of the conductivity's mean over directions, the mean free path is a mean too, and the plasma energy a root mean square.", "The wire is a square one along the best of three directions at right angles, whose walls scatter every electron diffusely. Wires in other directions may differ: in our two tests on cubic metals, they gave up to 7% more in NiAl, and about twice as much in ReO₃.", "In our tests on 19 superconductors, which were without spin–orbit coupling, λ in PBEsol missed the value inferred from experiment by a factor of 1.4 on average.", "It's in PBEsol since the DFT code's linear response in r²SCAN doesn't take spin–orbit coupling."], "caution": "Some of these results are doubtful; see the notes after them.", "structure": {"cell": {"a": 4.526, "c": 9.097}, "sites": [["Y", "2c", "1/3", "2/3", 0.25], ["Pt", "4f", "1/3", "2/3", 0.5882], ["Sn", "2a", 0, 0, 0]], "relaxed_in": "r²SCAN", "starting_structure": "a calculated one from the Materials Project"}, "values": {"resistivity_300K_microohm_cm": 21, "resistivity_by_axis_300K_microohm_cm": {"a": 16, "c": 48}, "resistivity_rise_300K_percent_per_K": 0.35, "resistivity_77K_microohm_cm": 4.0, "resistivity_of_8nm_wire_along_best_of_three_axes_300K_microohm_cm": 29, "current_weighted_mean_free_path_300K_nm": 7.9, "drude_lifetime_300K_fs": 12, "electronic_thermal_conductivity_by_wiedemann_franz_300K_W_per_m_K": 35, "plasma_energy_eV": 4.4, "plasma_energy_by_axis_eV": {"a": 5.0, "c": 2.9}, "root_mean_square_fermi_speed_1e6_m_per_s": 0.55, "states_of_both_spins_at_fermi_level_per_eV_per_atom": 0.48, "electron_phonon_coupling_lambda": 0.32, "transport_electron_phonon_coupling": 0.34, "phonon_energy_below_which_half_of_the_transport_coupling_lies_meV": 11, "phonon_energy_below_which_half_of_the_resistivity_at_77K_lies_meV": 11}, "ground_state": {"method": "r²SCAN", "program": "dft", "energy_above_hull_meV_per_atom": 0, "magnetic_order": "none"}, "notes_on_the_results": {"notes": ["The values aren't for the structure given, but for the one to which it relaxes again in PBEsol without spin–orbit coupling, where its volume is 2.2% smaller.", "The density of states is averaged over much less than 0.1 eV, and a mean over that range differs from it.", "In μΩ cm, the resistivity is 1207 times the transport coupling, λ_tr, over the square of the plasma energy in eV, times 0.98 for how fully 300 K excites the phonons, and times 1.00 for the rest: the current favours the states that scatter least, and the bands change within kT of the Fermi level. The rise with temperature and the value at 77 K are by Ziman's formula, which at 77 K lay 10 to 80% above the full Boltzmann equation in our tests.", "The mean free path isn't scaled to the converged plasma energy, and its convergence with the mesh for the Fermi surface wasn't checked. With an eighth of the points on the mesh for the Fermi surface, the resistivity comes out within 1%, and the wire's differs by under 1%. The full mesh's density of states is within 3% of the converged one. The phonons' own mesh wasn't refined. At q = (0.5, 0, 0) and q = (0.5, 0, 0.5) in the reciprocal axes of the cell that is given, where a distortion would double the primitive cell, the phonons are merely interpolated, so an instability there could be missed.", "The remaining notes are on the crystal's structure and ground state.", "Learned potentials relaxed some other structures of this formula and put them higher, and DFT didn't calculate them, so one may still be lower."]}, "run_times": {"this_property": ["PBEsol single point, 2 runs (8 atoms): 6 s (75 k-points) and 10 s (726 k-points) on 4 vCPUs (AMD EPYC).", "PBEsol relaxation (8 atoms, 256 k-points, 5 steps): 13 s on 4 vCPUs (AMD EPYC).", "PBEsol+SOC DFPT electron–phonon coupling with its ground state, Boltzmann resistivity and Eliashberg equations (8 atoms, 144 k-points, 18-point q-mesh, 3,888-point fine k- and q-mesh): 3.8 h on 60 vCPUs (Intel Xeon).", "Together these used 227 vCPU-hours."]}}